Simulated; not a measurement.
{"formula": "CaZnGa2", "space_group": "Cmcm", "property": "electric field gradients and quadrupole couplings", "method": {"name": "r²SCAN", "program": "dft", "known_error": "In our tests on 74 crystals, 83 quadrupole couplings of various elements lay typically 10% from the measured ones, and within 25% four times in five, though small ones can be far off."}, "notes": ["The gradients are for atoms at rest. Vzz is the tensor's principal value of largest size. A coupling is the size of eQVzz/h, for the isotope's tabulated quadrupole moment Q (Stone, IAEA, INDC(NDS)-0833, 2021)."], "caution": "Some of these results are doubtful; see the notes after them.", "structure": {"cell": {"a": 4.433, "b": 10.433, "c": 6.657}, "sites": [["Ca", "4c", 0, 0.0883, 0.25], ["Zn", "4c", 0, 0.7939, 0.25], ["Ga", "8f", 0, 0.3765, 0.055]], "relaxed_in": "r²SCAN", "starting_structure": "a calculated one from the Alexandria database"}, "values": {"sites": {"Ca": {"Vzz_1e21_V_per_m2": 0.49, "asymmetry": 0.8, "isotope": "43Ca", "quadrupole_coupling_size_MHz": 0.482, "highest_NQR_line_MHz": 0.096}, "Zn": {"Vzz_1e21_V_per_m2": -0.77, "asymmetry": 0.33, "isotope": "67Zn", "quadrupole_coupling_size_MHz": 2.27, "highest_NQR_line_MHz": 0.666}, "Ga": {"Vzz_1e21_V_per_m2": 2.4, "asymmetry": 0.93, "Vzz_axis": "at 83° to its shortest bond (to Ga)", "isotope": "69Ga", "quadrupole_coupling_size_MHz": 9.91, "highest_NQR_line_MHz": 5.62}}}, "ground_state": {"method": "r²SCAN", "program": "dft", "energy_above_hull_meV_per_atom": 74, "magnetic_order": "none"}, "notes_on_the_results": {"notes": ["By Löwdin's projections, Ga's p orbital along the axis of Vzz holds 0.78 electrons, and the two across it 0.89 each on average. These counts move charge from anions to cations, so they compare only between sites with like neighbours, and to about 0.03 electron. In our tests an imbalance of under 0.2 electron followed the gradient poorly.", "At Ca and Zn, a coarser mesh of k-points may change the gradient by up to a quarter, or by 0.04 × 10²¹ V/m² where it is small.", "Where the asymmetry is near 1, Vzz's sign and axis say little."]}, "run_times": {"this_property": ["r²SCAN single point with electric field gradients, 2 runs (8 atoms): 12 s (1,344 k-points) and 18 s (2,560 k-points) on 16 vCPUs (AMD EPYC).", "r²SCAN single point (8 atoms, 600 k-points): 25 s on 4 vCPUs (AMD EPYC).", "Together these used 9.7 vCPU-minutes."]}}